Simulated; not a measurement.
{"subject": "Diffusion of one Pt adatom at an A step (with a square microfacet) of Al(111)", "series": ["Adatoms at an A step (with a square microfacet) of Al(111), in which the adatom changes", "Pt adatoms at an A step (with a square microfacet) of metals' close-packed faces, in which the substrate's metal changes"], "substrate": "The cell has Al₈₀ and one adatom, in 11.28 × 11.63 Å at 90°, and is 24.7 Å high. It was cut from the fcc crystal (a = 3.990 Å in r²SCAN+rVV10), with close-packed rows along x, and its lowest 40 atoms are held. The slab is the vicinal (3 2 2) face, whose straight steps have no kinks and lie only four or five rows apart. The clean slab was relaxed in each semilocal method, also from one random shake, which found nothing lower by over 0.02 eV. No other reconstruction was tried, whatever the real face does.", "method": {"r²SCAN+rVV10": "Plane-wave PAW in the DFT code, with a cutoff of 570 eV (the middle of a smooth one), 3 × 3 k-points centred on Γ, Gaussian smearing of 0.15 eV extrapolated to zero, and a dipole correction. Sites and saddles were run without spin, unless a test of each found a lower magnetic state. Each site and saddle is converged to 0.03 eV/Å on DFT's own forces, and each saddle's DFT curvature along its path is negative or nearly zero, unless a doubt says otherwise. Forces had an SCF tolerance of 1e-6 eV an atom, which is looser than the default. Each energy had the default, and the program's search for lower electronic states.", "PBEsol": "Converged in the same way at its own lattice constant (+0.6%), with a cutoff of 420 eV. Its points began at r²SCAN+rVV10's, and it had no search of its own for other sites or paths.", "RPBE": "Converged in the same way at its own lattice constant (+1.9%), with a cutoff of 420 eV. Its points began at r²SCAN+rVV10's, and it had no search of its own for other sites or paths.", "search": "The learned potential PET-MAD-S v1.6.0, corrected to this case's 63 r²SCAN+rVV10 points, proposed the structures. From 19 unlike places it found 10 sites and traced 10 paths between sites. Exchange with the surface's atoms isn't covered. Every energy here is DFT's, but which sites a saddle joins, and the stability of each point in other directions, rest on that corrected potential.", "left_out": "The energies have no zero-point or thermal part, and no spin–orbit coupling. The cell is neutral, and the surface has no defects but those named."}, "known_errors": ["Against 5 measured barriers along steps, r²SCAN+rVV10's median error is 35% (0.27 eV), and against 10 measured Ehrlich–Schwoebel barriers it is 0.15 eV (120% of their mean size), with 0.68 eV the worst. PBEsol's are 39% and 136%, and RPBE's 30% and 98%. Always guessing the median measured value would err by 18% and 0.05 eV (44%), so both miss our marks. It was noticed afterwards that one measured descent probably counts from a trap at the step's brink. Counted so, r²SCAN+rVV10's median error falls to 0.10 eV (85%), which still misses. Real steps have kinks, at which descent can be easier. On flat faces, mostly of metals, r²SCAN+rVV10's barriers have a median error of 26% against 87 measurements, which misses our mark of 20%.", "Against 26 measured adsorption energies of metal atoms, nearly all on metals, r²SCAN+rVV10's median error is 26% (0.53 eV; always guessing the measured median gives 15%), and it binds too strongly in 21. That misses our mark of 10%.", "A harder search from other starts, begun on another potential, was made for 7 random cases of this sort (1 slower one had not ended, and may do worse). It changed none of 27 barriers by over 0.03 eV, and 1 more had a value in only one of the searches. Rearranged structures are only met by chance, and it met one over 0.1 eV below the usual search's lowest in none of those cases.", "In 4 random cases at steps, one more layer with a finer k-mesh and more vacuum changed barriers by a mean of 0.02 eV (4% of their mean size) and at most 0.05 eV, and adsorption energies by a mean of 0.01 eV (1% or less of their mean size) and at most 0.01 eV. It changed one case's Ehrlich–Schwoebel barriers by more, from +0.09 to -0.06 eV by a hop, and from -0.07 to -0.16 by exchange. Wider terraces weren't tried. "], "meanings": "An adsorption energy is from the clean slab and the free atom, and is negative where the atom binds. The terrace's hop runs along the step, between the first and second rows behind the edge's own. A barrier for descending counts from the lowest site at the brink, or from the terrace's if the brink has none. An Ehrlich–Schwoebel barrier is the descent's saddle less that of the terrace's hop. In an exchange the adatom takes the place of an atom of the edge, and pushes it out to the step's foot. Exchange on the terrace and along the foot isn't covered, though on some (100) faces it is the terrace's easier move.", "doubts": ["Some of these results are doubtful; see the notes after them."], "energies_eV": {"barrier for hopping on the terrace": {"r²SCAN+rVV10": 0.132, "RPBE": 0.122}, "barrier for hopping along the step's foot": {"r²SCAN+rVV10": 0.685, "PBEsol": 0.614, "RPBE": 0.648}, "energy at the step's foot, from the terrace": {"r²SCAN+rVV10": -1.241, "PBEsol": -1.175, "RPBE": -0.952}, "adsorption energy at the step's foot": {"r²SCAN+rVV10": -7.663, "PBEsol": -7.944, "RPBE": -6.563}, "adsorption energy in the rearranged structure": {"r²SCAN+rVV10": -7.981}}, "not_found": ["r²SCAN+rVV10 has no barrier for descending by a hop, as the paths that were tried lead down into a rearranged structure."], "agreement_between_methods": ["The barrier for hopping along the step's foot spans 0.071 eV among these 3 methods, or 11% of their mean size.", "The adsorption energy at the step's foot spans 1.381 eV among these 3 methods, or 19% of their mean size.", "They agree on the sign of each energy that more than one of them gives."], "sites_and_saddles_in_r²SCAN+rVV10": {"terrace site": {"nearest_neighbours_A": "2 Al at 2.33, 1 Al at 2.56, 1 Al at 2.60", "distance_beyond_the_edge's_row_A": -4.75, "height_over_the_edge's_row_A": 1.51, "most_displaced_atom_of_the_slab": "Al, by 0.33 Å", "adatom's_Hirshfeld_moment_muB": 0.0, "change_in_the_work_function_eV": 0.07, "atoms_around_the_adatom_A": "Pt 0.00 0.00 0.00; Al -1.70 -0.26 -1.57; Al 1.70 -0.26 -1.57; Al 0.00 -2.44 -0.79; Al 0.00 2.02 -1.63; Al 0.00 0.13 -3.90; Al 2.87 -2.66 -1.04; Al -2.88 -2.66 -1.04; Al 2.87 2.17 -1.97; Al -2.87 2.17 -1.97"}, "saddle on the terrace": {"energy_over_the_terrace_site_eV": 0.132, "nearest_neighbours_A": "2 Al at 2.33, 1 Al at 2.39", "distance_beyond_the_edge's_row_A": -3.29, "height_over_the_edge's_row_A": 1.49, "most_displaced_atom_of_the_slab": "Al, by 0.28 Å", "adatom's_Hirshfeld_moment_muB": 0.0, "change_in_the_work_function_eV": 0.06, "adatom's_rough_share_of_the_motion_along_the_path": 0.44, "atoms_around_the_adatom_A": "Pt 0.00 0.00 0.00; Al 0.30 1.41 -1.83; Al -1.36 -1.39 -1.29; Al 1.68 -1.21 -1.18; Al -2.55 1.19 -1.67; Al 0.21 -3.64 -0.82; Al 3.11 1.23 -1.78; Al 0.23 -0.86 -3.71"}, "site at the step's foot": {"energy_over_the_terrace_site_eV": -1.241, "nearest_neighbours_A": "2 Al at 2.40, 2 Al at 2.51, 1 Al at 2.57", "distance_beyond_the_edge's_row_A": 1.99, "height_over_the_edge's_row_A": -0.54, "most_displaced_atom_of_the_slab": "Al, by 0.34 Å", "adatom's_Hirshfeld_moment_muB": 0.0, "change_in_the_work_function_eV": 0.07, "atoms_around_the_adatom_A": "Pt 0.00 0.00 0.00; Al 1.58 -0.11 -1.80; Al -1.58 -0.11 -1.80; Al 1.47 2.02 0.18; Al -1.47 2.02 0.18; Al 0.00 -2.39 -0.95; Al 0.00 2.31 -2.28; Al 2.85 -2.51 -1.28; Al -2.85 -2.51 -1.28"}, "saddle along the step's foot": {"energy_over_the_terrace_site_eV": -0.556, "nearest_neighbours_A": "1 Al at 2.45, 2 Al at 2.54, 1 Al at 2.58, 2 Al at 2.65, 1 Al at 2.71, 1 Al at 2.72", "distance_beyond_the_edge's_row_A": -0.24, "height_over_the_edge's_row_A": -0.35, "most_displaced_atom_of_the_slab": "Al, by 2.19 Å, with its neighbours 1 Pt at 2.45 Å", "adatom's_Hirshfeld_moment_muB": 0.0, "change_in_the_work_function_eV": 0.06, "adatom's_rough_share_of_the_motion_along_the_path": 0.02, "atoms_around_the_adatom_A": "Pt 0.00 0.00 0.00; Al -0.03 1.09 2.19; Al 1.42 0.10 -2.11; Al -1.43 0.10 -2.10; Al 0.00 -2.29 -1.19; Al 1.43 2.23 -0.11; Al -1.44 2.23 -0.11; Al 2.68 -0.25 0.35; Al -2.68 -0.25 0.35; Al 0.00 2.53 -2.56; Al 2.85 -2.37 -1.42; Al -2.86 -2.36 -1.42"}, "rearranged structure": {"energy_over_the_terrace_site_eV": -1.559, "nearest_neighbours_A": "2 Al at 2.58, 1 Al at 2.64, 2 Al at 2.71, 1 Al at 2.76, 2 Al at 2.77, 1 Al at 2.78", "distance_beyond_the_edge's_row_A": -2.43, "height_over_the_edge's_row_A": -0.35, "most_displaced_atom_of_the_slab": "Al, by 2.71 Å, with its neighbours 1 Al at 2.71, 2 Al at 2.72, 1 Pt at 2.76, 1 Al at 2.78, 1 Al at 2.83, 1 Al at 2.86, 1 Al at 2.94 Å", "adatom's_Hirshfeld_moment_muB": 0.0, "change_in_the_work_function_eV": 0.0, "atoms_around_the_adatom_A": "Pt 0.00 0.00 0.00; Al -1.42 0.33 -2.13; Al 1.42 0.33 -2.13; Al 0.00 -2.06 -1.64; Al 1.37 2.34 -0.16; Al -1.39 2.33 -0.13; Al -1.32 -2.29 0.80; Al 1.39 -2.26 0.80; Al 2.76 0.02 0.31; Al -2.76 -0.03 0.32; Al -0.01 2.75 -2.60; Al 2.84 -2.08 -1.62; Al -2.85 -2.09 -1.61"}}, "clean_surface": {"work_function_eV": {"r²SCAN+rVV10": 4.23, "PBEsol": 4.17, "RPBE": 4.04}}, "free_atom": {"moment_muB": {"r²SCAN+rVV10": 2.0, "PBEsol": 2.0, "RPBE": 2.0}, "has_fractional_occupations_in": ["PBEsol"]}, "notes_on_the_results": {"doubts": ["The search met a structure in which the atom has gone beneath the surface, or displaced or reacted with its atoms, and which is 0.32 eV lower in r²SCAN+rVV10. So any barriers are those of a metastable adatom, and the barrier to that structure, which wasn't calculated, may be lower.", "In r²SCAN+rVV10 a path between sites leads down into a rearranged structure, on the corrected potential. It wasn't counted as a hop, so the atom may well sink or react before it hops, and no rates are given."]}, "run_times": ["r²SCAN+rVV10 relaxation of a bulk metal in the DFT code (1 atoms): 7 s on 8 vCPUs (AMD EPYC).", "r²SCAN+rVV10 relaxation of a clean slab (80 atoms): 116 s on 16 vCPUs (AMD EPYC).", "search for sites and paths on the learned potential PET-MAD-S v1.6.0 (81 atoms): 432 s on 8 vCPUs (Intel Xeon).", "r²SCAN+rVV10 single points that steer the search in the DFT code, 10 runs (81 atoms): 45 to 294 s each on 16 vCPUs (AMD EPYC, AMD EPYC 9755, Intel Xeon).", "search for sites and paths on the learned potential PET-MAD-S v1.6.0, corrected to the DFT points so far, 8 runs (81 atoms): 502 to 2,803 s each on 8 vCPUs (AMD EPYC).", "r²SCAN+rVV10 points that settle a minimum, and its search for lower states, in the DFT code, 7 runs (81 atoms): 230 to 812 s each on 16 vCPUs (AMD EPYC, Intel Xeon).", "r²SCAN+rVV10 points that settle a saddle, and its search for lower states, in the DFT code, 11 runs (81 atoms): 111 to 888 s each on 16 vCPUs (AMD EPYC, Intel Xeon).", "r²SCAN+rVV10 single point of a clean slab, with the search for lower states, in the DFT code (80 atoms): 732 s on 16 vCPUs (Intel Xeon).", "r²SCAN+rVV10 states of a free atom in the DFT code (1 atoms): 323 s on 8 vCPUs (AMD EPYC).", "PBEsol relaxation of a bulk metal in the DFT code (1 atoms): 5 s on 8 vCPUs (AMD EPYC).", "PBEsol relaxation of a clean slab, 2 runs (80 atoms): 12 to 68 s each on 16 vCPUs (AMD EPYC).", "PBEsol single point of a clean slab, with the search for lower states, in the DFT code (80 atoms): 74 s on 16 vCPUs (AMD EPYC).", "PBEsol states of a free atom in the DFT code (1 atoms): 16 s on 8 vCPUs (AMD EPYC).", "PBEsol points that settle a saddle, and its search for lower states, in the DFT code, 5 runs (81 atoms): 114 to 253 s each on 16 vCPUs (AMD EPYC, Intel Xeon).", "PBEsol points that settle a minimum, and its search for lower states, in the DFT code, 2 runs (81 atoms): 97 to 234 s each on 16 vCPUs (AMD EPYC, Intel Xeon).", "RPBE relaxation of a bulk metal in the DFT code (1 atoms): 6 s on 8 vCPUs (AMD EPYC).", "RPBE relaxation of a clean slab, 2 runs (80 atoms): 13 to 66 s each on 16 vCPUs (AMD EPYC).", "RPBE single point of a clean slab, with the search for lower states, in the DFT code (80 atoms): 107 s on 16 vCPUs (AMD EPYC).", "RPBE states of a free atom in the DFT code (1 atoms): 24 s on 8 vCPUs (AMD EPYC).", "RPBE points that settle a saddle, and its search for lower states, in the DFT code, 5 runs (81 atoms): 108 to 531 s each on 16 vCPUs (AMD EPYC, Intel Xeon).", "RPBE points that settle a minimum, and its search for lower states, in the DFT code, 2 runs (81 atoms): 122 to 143 s each on 16 vCPUs (AMD EPYC)."]}